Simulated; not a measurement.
{"material": "amorphous B₅₈H₃₃Si₉ at 1.526 g/cm³", "nominal_atomic_percent": {"B": 58.0, "H": 33.0, "Si": 9.0}, "how_its_cells_were_made": "Learned potentials (NEPs) cooled 6 melts of about 130 atoms (starting temperature 2000 to 2500 K) at 4.7 to 71 K/ps, at the stated density. Of several coolings of each, the amorphous one of lowest energy was annealed by the learned potential PET-MAD. The amorphous ones were 6 from NEP89. VASP, in r²SCAN+rVV10 without spin, then relaxed each glass's atoms at 0 K. Springs hindered gas molecules from forming while it was hot. The density is an input. So fast a quench leaves far more dangling bonds than a real film has, and the composition may really crystallise or unmix.", "cell": "Number 5 of 5. One cell's values scatter about the glass's.", "atoms_in_the_cell": {"B": 75, "H": 43, "Si": 12}, "structure": {"method": "A learned potential's quench, last relaxed in r²SCAN+rVV10 by our DFT code.", "cubic_cell_side_angstrom": 10.903, "positions_angstrom": {"B": [[6.48, 6.85, 10.62], [0.42, 8.68, 1.2], [7.98, 7.07, 0.74], [2.18, 2.69, 9.91], [8.15, 10.37, 4.69], [7.05, 10.82, 7.49], [3.21, 7.41, 7.48], [5.57, 5.26, 0.37], [5.87, 5.58, 9.52], [2.02, 9.44, 1.0], [6.2, 1.01, 6.31], [4.17, 6.46, 6.37], [8.77, 2.23, 6.99], [10.31, 1.44, 10.13], [7.15, 1.75, 7.62], [1.87, 1.51, 8.54], [1.88, 0.16, 0.2], [2.53, 1.77, 0.47], [9.2, 6.01, 10.87], [0.55, 6.71, 5.33], [2.67, 5.87, 7.15], [3.57, 4.97, 5.83], [2.46, 9.44, 10.13], [8.72, 10.14, 7.91], [9.69, 9.78, 5.09], [10.07, 0.43, 7.5], [0.23, 10.85, 10.27], [8.78, 2.11, 5.21], [0.87, 2.41, 0.19], [8.7, 5.84, 9.17], [10.54, 9.28, 10.69], [0.76, 4.97, 5.22], [7.27, 1.07, 4.8], [7.19, 3.21, 1.79], [6.37, 3.94, 9.93], [4.73, 0.94, 9.78], [3.3, 6.33, 4.58], [1.65, 7.49, 6.52], [8.45, 0.88, 8.14], [8.76, 4.02, 1.08], [8.24, 9.4, 6.22], [5.71, 0.22, 0.11], [5.43, 0.34, 1.92], [1.95, 4.45, 6.4], [0.86, 9.31, 9.35], [8.54, 4.33, 10.07], [7.62, 3.09, 0.08], [0.87, 5.76, 6.81], [3.03, 1.11, 9.79], [8.16, 7.33, 10.02], [6.02, 4.57, 1.97], [7.29, 10.49, 10.61], [0.27, 0.86, 8.72], [1.96, 7.58, 4.72], [7.72, 4.69, 2.49], [10.19, 1.57, 6.05], [5.92, 3.43, 0.63], [10.26, 5.96, 7.91], [7.27, 4.91, 8.73], [0.43, 10.35, 1.03], [7.41, 7.95, 2.09], [0.51, 2.52, 9.34], [2.39, 4.63, 4.66], [10.78, 10.87, 5.92], [9.63, 0.58, 4.65], [9.9, 9.62, 6.81], [6.79, 10.41, 5.71], [1.27, 8.27, 10.69], [3.27, 7.9, 5.82], [7.25, 2.42, 5.96], [6.85, 6.11, 1.62], [7.1, 6.63, 8.87], [1.69, 10.85, 9.36], [8.72, 5.77, 1.64], [1.56, 6.05, 4.03]], "H": [[8.0, 7.94, 3.12], [10.38, 6.15, 0.01], [4.59, 0.03, 2.72], [2.74, 3.73, 9.71], [5.18, 4.54, 2.8], [0.04, 8.03, 2.11], [0.18, 2.36, 5.99], [2.6, 3.71, 3.93], [4.59, 3.06, 7.76], [6.75, 3.45, 5.68], [3.75, 8.97, 5.62], [1.06, 10.77, 5.83], [7.85, 9.87, 3.64], [1.48, 7.11, 10.5], [4.47, 4.2, 5.9], [9.5, 6.21, 2.43], [9.02, 3.04, 4.49], [10.6, 7.0, 8.58], [10.72, 4.31, 4.92], [4.12, 6.46, 3.72], [5.34, 6.39, 6.57], [9.24, 3.33, 7.5], [1.82, 8.53, 4.02], [9.47, 6.21, 7.04], [4.82, 5.65, 8.97], [1.21, 6.05, 2.9], [10.14, 9.02, 4.3], [7.99, 4.71, 3.64], [5.02, 1.13, 6.33], [6.82, 7.28, 7.93], [7.24, 4.45, 7.64], [3.58, 10.1, 7.72], [0.39, 3.83, 2.66], [4.41, 5.52, 0.48], [10.37, 7.17, 5.2], [2.28, 1.64, 7.43], [10.76, 0.07, 1.95], [5.72, 7.75, 10.81], [2.81, 9.26, 1.86], [5.89, 9.75, 5.31], [6.36, 7.06, 2.43], [1.94, 3.41, 6.95], [7.86, 8.27, 6.26]], "Si": [[8.28, 1.33, 10.29], [7.08, 1.41, 2.78], [0.35, 8.47, 7.63], [8.71, 9.24, 9.79], [5.55, 2.48, 8.73], [3.82, 8.96, 8.68], [5.81, 10.19, 9.05], [9.58, 1.21, 2.75], [4.56, 1.89, 0.78], [10.51, 3.08, 1.64], [6.78, 9.84, 1.52], [10.11, 4.04, 8.84]]}}, "density": {"method": "It's an input.", "g_per_cm3": 1.53}, "pressure": {"method": "The static pressure at that density, in r²SCAN+rVV10 by our DFT code.", "known_error": "It was within 1.5 GPa of VASP's in 19 films. It depends on the quench, and isn't a prediction of a deposited film's stress.", "gpa": -1.2}, "thermal_conductivity": {"method": "Calculated by the harmonic theory of Allen and Feldman, in r²SCAN+rVV10 without spin, by our plane-wave PAW DFT code. That relaxed the cell's atoms again at its volume, to 0.003 eV/Å, and found its force constants by perturbation theory, at 500 eV and the k-point (¼, ¼, ¼). They were interpolated to 4×4×4 wavevectors. The long-ranged forces of the Born charges are left out in this cell, where the filled and empty levels at that k-point, which may be a defect's, lie within 0.5 eV, and the levels there are smeared by 0.05 eV. A mode's diffusivity sums its couplings to the others by the heat flux, and we gave that sum's delta function a Gaussian's standard deviation of 1.8 meV, which is four spacings of the lower half of the modes. The modes have Bose–Einstein statistics, and the structure is frozen at every temperature. Anharmonicity, the long free paths of sound waves, any electrons' heat and a film's interfaces are left out.", "known_error": "It failed its check, and can read far too low. For 17 films of silicon nitride, silicon and carbon at room temperature, it gave a median 0.7 of the measured value, and 0.4 to 1.0 for eight in ten. It told them apart no better than one constant does. Hydrogenated silicon came out at a third of the measured value, and a bulk diamond-like carbon at under a tenth. Three carbon films read 0.8 to 1.5 at room temperature, and 0.4 to 0.9 at 100 K.", "cautions": ["Some of these results are doubtful; see the notes after them."], "at_300_k_w_per_m_k": 0.411, "along_x_y_and_z_at_300_k_w_per_m_k": [0.421, 0.494, 0.319], "by_temperature_w_per_m_k": {"100 K": 0.209, "150 K": 0.283, "200 K": 0.337, "250 K": 0.379, "300 K": 0.411, "400 K": 0.457, "500 K": 0.484, "600 K": 0.502}, "notes_on_the_results": {"cautions": ["In this cell, halving or doubling the Gaussian changes the value at 100 K by 13%."]}}, "notes_on_the_results": {"remarks": ["At this density 1 of the 6 melts ended with a large hole, or with no network that runs through the cell in all three directions, and is left out."]}, "run_times": ["r²SCAN+rVV10 relaxation, perturbation theory and Allen–Feldman sums in our DFT code (130 atoms): 599 s on 16 vCPUs (AMD EPYC)."]}